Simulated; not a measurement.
{"formula": "Ca2Pb3(AsO4)3Cl", "space_group": "P6_3/m", "property": "electric field gradients and quadrupole couplings", "method": {"name": "r²SCAN", "program": "dft", "known_error": "In our tests on 74 crystals, 83 quadrupole couplings of various elements lay typically 10% from the measured ones, and within 25% four times in five, though small ones can be far off."}, "notes": ["The gradients are for atoms at rest. Vzz is the tensor's principal value of largest size. A coupling is the size of eQVzz/h, for the isotope's tabulated quadrupole moment Q (Stone, IAEA, INDC(NDS)-0833, 2021). A site's number counts its element's sites in the structure's order.", "Spin–orbit coupling is left out, which can move the gradients at and beside Pb. In our tests it moved some heavy elements' by next to nothing, and Bi's in Bi₂Se₃ by over half.", "We haven't compared a gradient at Pb with measurement, so the known error doesn't cover it.", "The remaining notes are on the crystal's structure and ground state.", "The gap in r²SCAN is typically 20 to 30% too narrow, by our tests.", "With spin–orbit coupling a gap in r²SCAN is usually too narrow, so it needn't be nearer the real one than the gap without."], "caution": "Some of these results are doubtful; see the notes after them.", "structure": {"cell": {"a": 10.224, "c": 7.109}, "sites": [["Ca", "4f", "1/3", "2/3", 0.0067], ["Pb", "6h", 0.2612, 0.0238, 0.25], ["As", "6h", 0.4232, 0.392, 0.25], ["O", "6h", 0.1525, 0.6293, 0.25], ["O", "6h", 0.5298, 0.1455, 0.25], ["O", "12i", 0.0889, 0.3655, 0.5603], ["Cl", "2b", 0, 0, 0]], "relaxed_in": "r²SCAN", "starting_structure": "a calculated one from the Materials Project"}, "values": {"sites": {"Ca": {"Vzz_1e21_V_per_m2": -2.24, "asymmetry": 0.0, "isotope": "43Ca", "quadrupole_coupling_size_MHz": 2.21, "highest_NQR_line_MHz": 0.474}, "Pb": {"Vzz_1e21_V_per_m2": 14.8, "asymmetry": 0.93}, "As": {"Vzz_1e21_V_per_m2": -3.54, "asymmetry": 0.89, "isotope": "75As", "quadrupole_coupling_size_MHz": 26.6, "highest_NQR_line_MHz": 15.0}, "O1": {"Vzz_1e21_V_per_m2": 13.1, "asymmetry": 0.08, "isotope": "17O", "quadrupole_coupling_size_MHz": 8.12, "highest_NQR_line_MHz": 2.43}, "O2": {"Vzz_1e21_V_per_m2": 10.7, "asymmetry": 0.28, "isotope": "17O", "quadrupole_coupling_size_MHz": 6.63, "highest_NQR_line_MHz": 1.96}, "O3": {"Vzz_1e21_V_per_m2": 11.8, "asymmetry": 0.2, "isotope": "17O", "quadrupole_coupling_size_MHz": 7.29, "highest_NQR_line_MHz": 2.17}, "Cl": {"Vzz_1e21_V_per_m2": -0.063, "asymmetry": 0.0, "Vzz_axis": "along c", "isotope": "35Cl", "quadrupole_coupling_size_MHz": 0.125, "highest_NQR_line_MHz": 0.063}}}, "ground_state": {"method": "r²SCAN", "program": "dft", "energy_above_hull_meV_per_atom": 0, "magnetic_order": "none"}, "notes_on_the_results": {"notes": ["By Löwdin's projections, Cl's p orbital along the axis of Vzz holds 1.83 electrons, and the two across it 1.83 each on average. These counts move charge from anions to cations, so they compare only between sites with like neighbours, and to about 0.03 electron. In our tests an imbalance of under 0.2 electron followed the gradient poorly.", "Where the asymmetry is near 1, Vzz's sign and axis say little.", "The remaining notes are on the crystal's structure and ground state.", "The ground state's band edges weren't searched for again with spin–orbit coupling, so its gap with that may be too wide."]}, "run_times": {"this_property": ["r²SCAN single point with electric field gradients (42 atoms, 96 k-points): 20 s on 16 vCPUs (AMD EPYC).", "r²SCAN single point (42 atoms, 96 k-points): 42 s on 16 vCPUs (AMD EPYC).", "Together these used 17 vCPU-minutes."]}}